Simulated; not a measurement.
{"formula": "Cs3Tl3CuBr8", "space_group": "C2/m", "property": "effective masses", "method": {"name": "r²SCAN+rVV10 without spin–orbit coupling or phonons, as the bare bands' conductivity masses, averaged over each edge's carriers at 300 K", "program": "The DFT code and BoltzTraP2 26.3.1"}, "notes": ["A carrier's mass is the harmonic mean over directions.", "The distance to the next band is the least at one k-point, among the states within 0.1 eV of the edge.", "Spin–orbit coupling on its heavy atoms can change the masses markedly.", "The moments are held in their order, which a real crystal may have lost at 300 K. Another order, even of nearly the same energy, can halve or double a heavy mass.", "Values are capped at 50 mₑ. A heavier mass is only rough, and the interpolation's noise can make it far too light.", "The remaining notes are on the crystal's structure and ground state.", "r²SCAN binds monovalent Cu in halides too weakly against divalent Cu and the metal, by 0.3 to 0.5 eV for each Cu atom in our tests against measurement. So it makes the real CuCl, CuBr and CuI unstable, and halides with less Cu too stable.", "Without a U, the gap in r²SCAN+rVV10 of a compound with moments on an open d shell can be several times too narrow.", "r²SCAN+rVV10 can choose the wrong magnetic order, or give one to a crystal that really has none."], "caution": "Some of these results are doubtful; see the notes after them.", "structure": {"cell": {"a": 15.636, "b": 9.873, "c": 9.274, "beta": 120.61}, "sites": [["Cs", "2a", 0, 0, 0], ["Cs", "4f", 0.25, 0.25, 0.5], ["Tl", "2d", 0, 0.5, 0.5], ["Tl", "4e", 0.25, 0.25, 0], ["Cu", "2b", 0, 0.5, 0], ["Br", "4i", 0.2345, 0, 0.7591], ["Br", "4i", 0.2605, 0, 0.2445], ["Br", "8j", 0.0049, 0.3247, 0.8174]], "relaxed_in": "r²SCAN+rVV10", "starting_structure": "a calculated one from the Alexandria database"}, "values": {"electron_mass_mₑ": 47, "electron_masses_by_direction_mₑ": {"along b": 31, "at 4° from a": 34, "at 4° from the normal to the ab plane": "over 50"}, "electron_density_of_states_mass_mₑ": 8.3, "effective_density_of_conduction_states_at_300_K_per_cm3": 6e+20, "distance_to_the_next_conduction_band_of_its_spin_eV": 2.77, "hole_mass_mₑ": 1.6, "hole_masses_by_direction_mₑ": {"along b": 1.1, "at 6° from c": 1.3, "at 6° from the normal to the bc plane": 7.7}, "hole_density_of_states_mass_mₑ": 1.7, "effective_density_of_valence_states_at_300_K_per_cm3": 5.8e+19, "distance_to_the_next_valence_band_of_its_spin_eV": 0.01}, "ground_state": {"method": "r²SCAN+rVV10", "program": "dft", "energy_above_hull_meV_per_atom": 100, "magnetic_order": "antiferromagnetic", "kind_of_order_is_decided_in_this_method": false}, "notes_on_the_results": {"notes": ["Electrons: 31.2 mₑ along b, 34.3 at 4° from a and 330 at 4° from the normal to the ab plane, with a harmonic mean of 46.7. Their density-of-states mass, with all bands and valleys, is 8.26 mₑ. At the edge's own wavevector, the next band of its spin lies 3.10 eV higher. Among the states within 0.1 eV of the edge, that vertical distance falls to about 2.77 eV.", "The gap of these bands, 0.53 eV, is well under HSE06's, 1.48, but HSE06 can overstate the gaps of such compounds, so either may be the nearer.", "The magnetic cell is twice as large as the crystal's primitive cell. That folds the bands, so the next band can be the same one, brought from another wavevector.", "The remaining notes are on the crystal's structure and ground state.", "The crystal's relaxation began in space group R-3m with 15 atoms in the primitive cell, and didn't keep that symmetry.", "The magnetic order is undecided, since the lowest states are too close to rank with confidence.", "The gap depends on the order: in r²SCAN+rVV10 and on the same k-points, another state, with a net moment of 1.0 μB per formula unit, has a gap that is 0.06 eV narrower.", "The ground state's band edges weren't searched for again with spin–orbit coupling, so its gap with that may be too wide."], "on_the_method": {"known_error": "We have no test on magnets or on bands as narrow as its electrons', whose masses depend strongly on the functional, and whose real carriers often hop as small polarons."}}, "run_times": {"this_property": ["r²SCAN+rVV10 single point with band energies, 5 runs (30 atoms, 32 k-points, spin-polarised): from 81 s (bands at 18 k-points) to 10 min (bands at 320 k-points) on 16 vCPUs, summing to 27 min.", "BoltzTraP2, band interpolation and Boltzmann transport (30 atoms, 10 bands, 382 irreducible k-points): 3 s on 4 vCPUs (Intel Xeon).", "Together these used 7.2 vCPU-hours."]}}